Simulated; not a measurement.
{"formula": "NiTa2O6", "space_group": "P4_2/mnm", "property": "the electronic and static permittivities, Born charges and optical vibrations at Γ", "method": {"name": "the dielectric response, starting from the crystal as relaxed in PBE0", "program": "our DFT code", "as_run": ["Our DFT code calculated the response to a field and the vibrations at Γ by perturbation theory in PBE0, for the relaxed crystal, in its magnetic order and averaged over that order's domains. The force constants come from a coarser k-mesh than usual, on which soft polar vibrations come out too soft."], "in_general": "Perturbation theory gives the electronic permittivity and, except in most magnets, the Born charges. Where it can't take the ground state's functional, another stands in. Harmonic vibrations give the ions' part. Against measurements, r²SCAN's electronic permittivity was typically 5% off (HSE06's 2%), at worst 31% high or 66% low, and the top frequency 3%. Across 120 crystals, r²SCAN's static permittivity was typically 4% off below 20, and 21% above. Our DFT code gives the electrons' response and force constants. A repeat uses VASP. Our own scripts take slopes where runs give only forces or Berry phases, impose symmetry and sum rules, find the modes, and apply Gonze and Lee's formulas."}, "caution": "Some of these results are doubtful; see the notes after them.", "structure": {"cell": {"a": 4.728, "c": 9.103}, "sites": [["Ni", "2a", 0, 0, 0], ["Ta", "4e", 0, 0, 0.3313], ["O", "4f", 0.311, 0.311, 0], ["O", "8j", 0.2971, 0.2971, 0.3251]], "relaxed_in": "PBE0", "starting_structure": "a measured one from the Crystallography Open Database"}, "values": {"electronic_permittivity": null, "static_permittivity": null, "refractive_index": null, "birefringence": null, "lowest_optical_vibration_at_Γ_in_cm⁻¹": null, "highest_vibration_at_Γ_without_the_longitudinal_shift_in_cm⁻¹": null, "highest_vibration_at_Γ_with_the_longitudinal_shift_in_cm⁻¹": null}, "notes_on_the_results": {"notes": ["Our DFT code calculated the response to a field and the vibrations at Γ by perturbation theory in PBE0, for the relaxed crystal, in its magnetic order and averaged over that order's domains. The force constants come from a coarser k-mesh than usual, on which soft polar vibrations come out too soft.", "This tool's values are printed only as calculated, and are too unsure to count as results. The response to a field didn't converge with the k-points of our usual mesh, and a run on a finer one gave no result.", "Electronic permittivity ε∞, with the ions held: 4.57 in the plane of a and b and 5.04 along c, with a mean of 4.73. Well below the gap and above the vibrations, the mean gives a refractive index of 2.174, and the birefringence is 0.108, with the higher index for a field along c.", "Born charges in e, as means over directions: Ni +2.28 (principal values +1.86, +2.44 and +2.55), Ta +7.20 (principal values +6.07, +7.69 and +7.85), O1 −2.64 (principal values −3.92, −2.81 and −1.21), O2 −2.85 (principal values −5.10, −2.18 and −1.27).", "Static permittivity, with the ions free and the cell held: 27.3 in the plane of a and b and 32.0 along c, with a mean of 28.8. Of the 24.1 that the ions add to the mean, 8.37 comes from the vibration at 280 cm⁻¹ (kinetic energy 78% O and 12% Ni), 6.53 from that at 235 cm⁻¹ (36% Ni, 33% Ta and 31% O) and 3.53 from that at 246 cm⁻¹ (49% O, 31% Ni and 20% Ta). The lowest vibration that adds 0.1 or more is at 192 cm⁻¹ (64% Ni, 24% Ta and 12% O), and adds 2.35. The polar vibrations' mean frequency, weighted by what each adds and taken over inverse squares, is 257 cm⁻¹.", "Optical vibrations at Γ, without the longitudinal shift, run from 30 to 900 cm⁻¹, and number 51. The lowest one's kinetic energy is 99% Ta, and the highest one's 99% O. With the field that a long polar wave brings, the polar vibrations reach 886 cm⁻¹ at most, so the highest frequency is still the 900 of one that isn't polar."], "on_the_method": {"caveats": ["This tool's values are printed only as calculated, and are too unsure to count as results."]}}, "run_times": {"this_calculation": ["Our DFT code, PBE0 DFPT Γ-point phonons with their ground state (36 atoms, 8 k-points, spin-polarised): 92 min on 32 vCPUs (AMD EPYC).", "Our DFT code, PBE0 single point (36 atoms, 12 k-points, spin-polarised): 3.9 min on 16 vCPUs (AMD EPYC).", "Our DFT code, PBE0 DFPT permittivity and Born charges with their ground state (36 atoms, 12 k-points, spin-polarised): 19 min on 32 vCPUs (AMD EPYC).", "Our DFT code, PBE0 DFPT permittivity and Born charges with their ground state, unfinished (36 atoms, 54 k-points, spin-polarised): 10 h on 32 vCPUs (AMD EPYC).", "Together these used 380 vCPU-hours."]}}